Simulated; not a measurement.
{"material": "amorphous Ge₂₂Sn₁₂Te₆₆", "nominal_atomic_percent": {"Ge": 22.0, "Sn": 12.0, "Te": 66.0}, "how_its_cells_were_made": "A learned potential (a NEP) cooled 6 melts of about 100 atoms (starting temperature 1200 K) at 0.7 K/ps, under 0.3 GPa, and another, PET-MAD, annealed them. VASP, in r²SCAN+rVV10 without spin, then relaxed each glass's atoms and volume at 0 K. The melts were cooled under a load, which was chosen to bring six trial glasses near their measured densities. So fast a quench leaves more disorder than a real glass has, and the composition may really crystallise or unmix.", "remarks": ["Some of these results are doubtful; see the notes after them."], "cell": "Number 4 of 5. One cell's values scatter about the glass's.", "atoms_in_the_cell": {"Ge": 22, "Sn": 12, "Te": 66}, "structure": {"method": "A learned potential's quench, last relaxed in r²SCAN+rVV10 by our DFT code.", "cubic_cell_side_angstrom": 14.886, "positions_angstrom": {"Ge": [[10.91, 11.81, 4.72], [9.12, 11.31, 12.49], [5.24, 2.84, 5.52], [8.28, 8.69, 3.97], [0.25, 4.96, 9.4], [12.46, 13.25, 10.3], [7.02, 8.95, 7.77], [11.88, 11.73, 0.14], [14.06, 0.2, 1.11], [0.8, 8.02, 5.91], [10.12, 8.17, 0.07], [11.76, 3.82, 10.88], [14.04, 1.52, 7.53], [13.82, 12.88, 6.81], [5.48, 4.49, 12.5], [10.08, 5.18, 2.05], [1.27, 11.59, 14.35], [0.36, 11.59, 3.39], [6.63, 11.94, 4.99], [5.36, 0.42, 6.21], [2.59, 5.33, 4.08], [7.28, 7.69, 11.28]], "Sn": [[7.87, 11.62, 0.97], [6.15, 2.07, 9.78], [2.8, 8.39, 12.52], [4.51, 0.2, 13.04], [13.67, 5.91, 5.95], [9.04, 4.02, 13.42], [11.16, 1.38, 8.42], [1.69, 8.15, 1.66], [12.94, 4.34, 14.66], [8.02, 5.44, 7.36], [5.52, 12.8, 9.12], [4.5, 3.06, 1.61]], "Te": [[10.23, 1.85, 11.57], [14.25, 10.02, 1.4], [3.34, 3.4, 11.45], [8.87, 1.14, 3.86], [0.06, 12.67, 9.2], [1.67, 14.19, 1.22], [2.6, 5.87, 10.2], [6.14, 10.22, 2.97], [13.78, 8.04, 13.23], [7.57, 14.01, 6.96], [5.2, 4.17, 7.76], [2.83, 2.69, 4.34], [8.83, 13.28, 3.36], [8.14, 6.46, 0.87], [12.13, 6.72, 1.44], [9.08, 7.73, 9.02], [5.26, 13.43, 0.45], [2.82, 12.35, 6.57], [0.2, 10.22, 12.14], [6.93, 14.16, 11.26], [13.12, 0.81, 13.64], [7.25, 9.89, 13.6], [12.38, 13.48, 2.23], [10.95, 9.48, 12.14], [6.43, 2.58, 14.05], [9.72, 13.29, 14.08], [5.24, 8.35, 9.68], [0.18, 5.83, 3.27], [4.78, 10.31, 6.43], [9.88, 5.21, 4.75], [4.15, 13.77, 4.44], [6.72, 3.9, 3.69], [3.95, 10.91, 10.97], [5.95, 0.5, 2.29], [0.99, 6.48, 14.16], [8.88, 12.24, 10.06], [0.87, 3.56, 7.25], [11.25, 5.81, 12.48], [13.73, 7.22, 9.03], [3.97, 6.29, 2.09], [8.25, 1.79, 7.68], [11.41, 1.14, 5.16], [2.5, 13.08, 12.2], [2.85, 6.43, 6.41], [11.47, 4.36, 8.36], [5.16, 6.84, 13.53], [11.5, 10.7, 9.65], [1.05, 8.82, 8.53], [12.61, 3.38, 4.03], [6.47, 7.32, 5.7], [2.22, 9.61, 4.16], [2.3, 1.54, 14.61], [3.39, 9.97, 0.11], [0.05, 0.59, 9.94], [13.63, 10.69, 5.4], [11.3, 7.51, 5.17], [3.99, 0.44, 8.47], [10.24, 10.13, 1.99], [13.54, 13.0, 12.87], [0.3, 14.76, 5.69], [10.56, 2.86, 0.87], [7.44, 4.97, 10.79], [8.87, 10.45, 6.01], [14.34, 3.39, 11.37], [14.64, 2.53, 2.18], [11.23, 13.19, 7.16]]}}, "density": {"method": "The volume that VASP's r²SCAN+rVV10 gave after the learned potential's quench.", "known_error": "It was about 4% under the measured density in 32 chalcogenide glasses and films.", "g_per_cm3": 5.76}, "thermal_conductivity": {"method": "Calculated by the harmonic theory of Allen and Feldman, in r²SCAN+rVV10 without spin, by our plane-wave PAW DFT code. That relaxed the cell's atoms again at its volume, to 0.003 eV/Å, and found its force constants by perturbation theory, at 300 eV and Γ. They were interpolated to 4×4×4 wavevectors. The long-ranged forces of the Born charges are left out in this cell, where the filled and empty levels at that k-point, which may be a defect's, lie within 0.5 eV, and the levels there are smeared by 0.05 eV. A mode's diffusivity sums its couplings to the others by the heat flux, and we gave that sum's delta function a Gaussian's standard deviation of 0.28 meV, which is four spacings of the lower half of the modes. The modes have Bose–Einstein statistics, and the structure is frozen at every temperature. Anharmonicity, the long free paths of sound waves, any electrons' heat and a film's interfaces are left out.", "known_error": "It usually reads low, and it failed its check on changes. For about 35 chalcogenide glasses and films at room temperature, it gave a median of about 0.75 of the measured value, and 0.6 to 1.15 for eight in ten. Most bulk selenides read about 0.7, as did Ge₂Sb₂Te₅, the best-measured film, while one laboratory's films and two Te-rich glasses mostly read high. It followed the changes among bulk Ge–Ga–Se glasses, but among like tellurides it did worse than assuming none. Other temperatures are unchecked, and many such glasses soften or crystallise below 600 K.", "at_300_k_w_per_m_k": 0.152, "along_x_y_and_z_at_300_k_w_per_m_k": [0.148, 0.149, 0.158], "by_temperature_w_per_m_k": {"100 K": 0.143, "150 K": 0.148, "200 K": 0.15, "250 K": 0.151, "300 K": 0.152, "400 K": 0.152, "500 K": 0.152, "600 K": 0.152}}, "notes_on_the_results": {"remarks": ["1 of the 6 melts ended with crystallites or stacked layers, and is left out."]}, "run_times": ["r²SCAN+rVV10 relaxation, perturbation theory and Allen–Feldman sums in our DFT code (100 atoms): 2,588 s on 16 vCPUs (AMD EPYC)."]}